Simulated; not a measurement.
{"formula": "ZrCu4In", "space_group": "F-43m", "property": "electric field gradients and quadrupole couplings", "method": {"name": "r²SCAN", "program": "dft", "known_error": "In our tests on 74 crystals, 83 quadrupole couplings of various elements lay typically 10% from the measured ones, and within 25% four times in five, though small ones can be far off."}, "notes": ["The gradients are for atoms at rest. Vzz is the tensor's principal value of largest size. A coupling is the size of eQVzz/h, for the isotope's tabulated quadrupole moment Q (Stone, IAEA, INDC(NDS)-0833, 2021).", "Spin–orbit coupling is left out, which can move the gradients at and beside In. In our tests it moved some heavy elements' by next to nothing, and Bi's in Bi₂Se₃ by over half."], "values": {"sites": {"Zr": {"Vzz_1e21_V_per_m2": 0.0}, "Cu": {"Vzz_1e21_V_per_m2": -5.32, "asymmetry": 0.0, "Vzz_axis": "along ⟨111⟩", "isotope": "63Cu", "quadrupole_coupling_size_MHz": 28.3, "highest_NQR_line_MHz": 14.1}, "In": {"Vzz_1e21_V_per_m2": 0.0}}}, "structure": {"cell": {"a": 7.041}, "sites": [["Zr", "4a", 0, 0, 0], ["Cu", "16e", 0.6253, 0.6253, 0.6253], ["In", "4c", 0.25, 0.25, 0.25]], "relaxed_in": "r²SCAN", "starting_structure": "a calculated one from the Alexandria database"}, "ground_state": {"method": "r²SCAN", "program": "dft", "energy_above_hull_meV_per_atom": 27, "magnetic_order": "none"}, "notes_on_the_results": {"notes": ["Among the atoms of Cu, Vzz lies along 4 different directions.", "By Löwdin's projections, Cu's d orbitals hold 9.73 electrons, and dxy + dx²−y² − (dxz + dyz)/2 − dz² is −0.04, with z along the axis of Vzz. These counts move charge from anions to cations, so they compare only between sites with like neighbours, and to about 0.03 electron. A positive imbalance makes Vzz more positive, but uneven p orbitals, which aren't counted, often outweigh it."]}, "run_times": {"this_property": ["r²SCAN single point with electric field gradients, 2 runs (6 atoms): 16 s (13×13×13 k-mesh) and 32 s (17×17×17 k-mesh) on 4 vCPUs (AMD EPYC).", "r²SCAN single point (6 atoms, 1,024 k-points): 13 s on 4 vCPUs (AMD EPYC).", "Together these used 4.1 vCPU-minutes."]}}